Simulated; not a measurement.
{"formula": "FePa(PO4)2", "space_group": "P-1", "property": "relaxed structure and formation energy", "method": {"name": "r²SCAN+U (U = 2.5 eV on Fe)", "program": "dft", "known_error": "On oxides and halides with a U in our tests, it missed measured formation enthalpies by 0.03 eV per atom and volumes by 1% on average."}, "notes": ["A learned potential took the relaxation's first steps, and DFT finished it. No distortion of lower symmetry was looked for, except any that an order of spins or orbitals brings, so the crystal may be unstable against one.", "The values with spin–orbit coupling rest on a further run, with no atom moved and the spins started along c. All the others leave it out. With Pa to Cm we haven't tested the coupling's effect on the formation energy against measurement, and it can differ much between functionals and between programs.", "The hull is built from a list of measured and predicted phases of these elements, in the same method. Most of those were relaxed by a learned potential and then loosely by DFT, which in a few left the potential's cell as it was.", "The energies of the metals with a U, and of O₂, F₂ and Cl₂, each have a shift that is fitted to measured formation enthalpies.", "A label such as O1 counts that element's sites, in the structure's order.", "Our list of phases has no other structure of this formula, so none was compared.", "Few compounds of Pa have been made, so a missing competing phase is likelier than usual.", "A partly filled 5f shell has several states in r²SCAN, and a calculation can end in one that is up to 0.1 eV per atom above the lowest, with another gap and another ranking of the magnetic orders. An order of the 5f electrons can distort a crystal far more here than it really does: in our tests it strained a cubic one by 3.5%.", "The moments on protactinium are the spins alone, without the orbital moment, which opposes the spin and is usually as large or larger. The real moments on protactinium, and their order, may be quite different, or they may vanish.", "Protactinium has no stable isotope, so this crystal is radioactive.", "Its gap is called direct or indirect in the zone of the magnetic cell, which is twice as large as the crystal's primitive cell and folds its bands. r²SCAN puts the filled 5f levels of protactinium too high and the empty ones too low, so the real gap may be much wider than r²SCAN's, as it was by 1.5 to 2 eV in our tests of three dioxides.", "r²SCAN+U can choose the wrong magnetic order, or give one to a crystal that really has none."], "caution": "Some of these results are doubtful; see the notes after them.", "structure": {"cell": {"a": 5.122, "b": 5.126, "c": 6.69, "alpha": 89.03, "beta": 89.16, "gamma": 60.39}, "sites": [["Fe", "1a", 0, 0, 0], ["Pa", "1b", 0, 0, 0.5], ["P", "2i", 0.3343, 0.3354, 0.2893], ["O", "2i", 0.1581, 0.1847, 0.2186], ["O", "2i", 0.1854, 0.6642, 0.2192], ["O", "2i", 0.3322, 0.3304, 0.518], ["O", "2i", 0.3378, 0.8366, 0.7818]], "relaxed_in": "r²SCAN+U (U = 2.5 eV on Fe)", "before_relaxation": {"source": "a calculated one from the Alexandria database", "space_group": "P-3m1", "cell": {"a": 5.185, "c": 6.72}, "sites": [["Fe", "1a", 0, 0, 0], ["Pa", "1b", 0, 0, 0.5], ["P", "2d", "1/3", "2/3", 0.2904], ["O", "2d", "1/3", "2/3", 0.5198], ["O", "6i", 0.1694, 0.8306, 0.2194]]}}, "values": {"formation_energy_eV_per_atom": -2.708, "energy_above_hull_meV_per_atom": 72, "band_gap_eV": 0.9, "gap_is_direct": false, "least_direct_gap_eV": 0.91, "density_g_per_cm3": 5.19, "volume_Å3_per_atom": 12.72, "magnetic_order": "antiferromagnetic", "kind_of_order_is_decided_in_this_method": false, "net_moment_μB_per_formula_unit": 0.0, "formation_energy_with_spin_orbit_eV_per_atom": -2.705, "band_gap_with_spin_orbit_eV": 0.83, "dimensions_of_bonding": 3, "is_polar": false, "nearest_neighbours_Å": {"P–O": 1.53, "Fe–O": 2.09, "Pa–O": 2.4}, "neighbours": {"Fe": "6 O (4 at 2.09 and 2 at 2.13 Å) [FeO₆ octahedron, angles 76 to 104°]", "Pa": "12 O (6 at 2.40 to 2.42 and 6 at 2.94 to 2.99 Å)", "P": "4 O at 1.53 Å", "O1, O2 and O4": "1 P at 1.53 Å, 1 Fe at 2.09 to 2.13 Å (P–O–Fe 152 to 154°) and 1 Pa at 2.40 to 2.42 Å", "O3": "1 P at 1.53 Å and 3 Pa (1 at 2.94, 1 at 2.98 and 1 at 2.99 Å)"}, "shortest_distances_of_other_pairs_Å": {"Pa–P": 3.26, "Fe–Pa": 3.35}, "lowest_mixture_of_other_formulas": [{"formula": "PaO(PO4)", "space_group": "C2/c", "share_of_atoms": 0.583, "formation_energy_eV_per_atom": -3.264, "structure_is_from": "Alexandria"}, {"formula": "Fe2P2O7", "space_group": "P2_1/c", "share_of_atoms": 0.393, "formation_energy_eV_per_atom": -2.231, "structure_is_from": "the Materials Project"}, {"formula": "Fe", "share_of_atoms": 0.012}, {"formula": "P", "share_of_atoms": 0.012}], "energy_above_that_mixture_meV_per_atom": 72}, "notes_on_the_results": {"notes": ["The crystal's relaxation began in space group P-3m1 with 12 atoms in the primitive cell, and didn't keep that symmetry.", "Through its 6 O, Fe shares faces with 2 Pa, and corners with 6 P. Through its 12 O, Pa shares faces with 2 Fe, and edges with 6 Pa and 6 P. Through its 4 O, P shares edges with 3 Pa, and corners with 3 Fe.", "The formation energy is relative to Fe's fitted energy, tetragonal Pa, black P (measured enthalpies usually start from red P or else from white P, which lies higher) and O₂'s fitted energy.", "The lowest calculated mixture of competing phases rests on the fitted energy of Fe, with which that metal's compounds are usually off by 0.1 eV for each of its atoms, and seldom by over 0.3. Alloys and other metal-rich compounds of Fe are left out in r²SCAN+U, and one of them might lower the mixture.", "The magnetic order is undecided, since the lowest states are too close to rank with confidence.", "Occupations of the d shells' natural orbitals, out of 1 for each spin, with U = 2.5 eV on Fe: Fe, majority 1.00 × 2, 0.99 × 3 and minority 0.97, 0.10, 0.08, 0.03, 0.02.", "The electrons with a U may settle in several states, and this is the lowest that a search found in this cell. The orbitals with a U have less symmetry than the starting structure, and the atoms were free to follow."]}, "run_times": {"relaxation_and_ground_state": ["The learned potential PET-OMat, first guess at the structure, which DFT may not use (12 atoms): 10 s on 4 vCPUs (AMD EPYC).", "r²SCAN+U single point, 17 runs: from 20 s (12 atoms, 75 k-points, spin-polarised, light settings) to 7.2 min (12 atoms, 75 k-points, spin-polarised) on 4 vCPUs, summing to 17 min.", "r²SCAN+U single point, 11 runs (spin-polarised): from 12 s (24 atoms, 48 k-points, light settings) to 31 s (24 atoms, 64 k-points, light settings) on 16 vCPUs, summing to 3.8 min.", "r²SCAN+U search for the lowest filling of the orbitals, 4 runs (spin-polarised, light settings): from 28 s (24 atoms, 12 k-points) to 2.6 min (12 atoms, 18 k-points) on 4 vCPUs, summing to 6.2 min.", "r²SCAN+U relaxation, 11 runs (spin-polarised): from 41 s (12 atoms, 240 k-points, 2 steps) to 9.2 min (12 atoms, 144 k-points, 26 steps) on 16 vCPUs, summing to 43 min.", "r²SCAN+U single point with band energies, 3 runs (24 atoms, spin-polarised): from 50 s (40 k-points, bands at 13 k-points) to 1.8 min (144 k-points, bands at 215 k-points) on 16 vCPUs, summing to 3.8 min.", "r²SCAN+U+SOC single point with band energies (24 atoms, 40 k-points, bands at 13 k-points): 5.9 min on 16 vCPUs (Intel Xeon).", "Together these used 17 vCPU-hours."]}}